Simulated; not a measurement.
{"formula": "C14H11BrClNO", "space_group": "P-1", "property": "orbital make-up of the electronic states", "method": {"name": "r²SCAN+rVV10, with Löwdin's projections of the states", "program": "our DFT code", "known_error": "In our tests on 61 crystals, our DFT code and VASP agreed within 0.05 eV on a centre and 1 point on a share nine times in ten, but another choice of orbitals often changes a share by 10 to 60% of itself, and typically moves a centre by 0.1 eV, or by 0.3 for an early metal's d and 0.7 for a metal's p."}, "notes": ["Our DFT code projects the states on free atoms' orbitals, made orthogonal by Löwdin's method, and our own script averages over energy, so counts and shares are approximate.", "A shell's centre is the mean energy of the middle 80% of its filled states, over all its element's atoms, and its marks are the means around their 10% and 90% points. Its count includes its share of the bonds, so a formally empty shell has one too.", "Energies are from the valence-band top, and states are counted down to −12 eV. A shell may have gaps between its marks, so its centre is a mean and needn't be a level. Weight in a distant band can pull a mark far out, and the centre too.", "The shares of the highest filled and the lowest empty state are means over any states that are degenerate with them. Those within 0.3 eV can differ, since a flatter band nearby can outweigh that state.", "The rest of the states lies in shells that aren't named, such as most elements' outer s, or in no orbital, as between the atoms.", "These states are calculated without spin–orbit coupling, which would split Br 4p.", "The remaining notes are on the crystal's structure and ground state.", "In a crystal of molecules, the gap in r²SCAN+rVV10 was typically 35 to 45% narrower than by G₀W₀ in our tests."], "caution": "Some of these results are doubtful; see the notes after them.", "structure": {"cell": {"a": 7.953, "b": 8.452, "c": 11.2, "alpha": 74.21, "beta": 71.5, "gamma": 63.47}, "sites": [["C", "2i", -0.0068, 0.3075, 0.4311], ["C", "2i", 0.0506, 0.7019, 0.7702], ["C", "2i", 0.0785, 0.1215, 0.2354], ["C", "2i", 0.0902, 0.6097, 0.6723], ["C", "2i", 0.1251, 0.1288, 0.4363], ["C", "2i", 0.1714, 0.0328, 0.3363], ["C", "2i", 0.2136, 0.043, 0.5437], ["C", "2i", 0.2448, 0.5, 0.0576], ["C", "2i", 0.3498, 0.4836, 0.2522], ["C", "2i", 0.3553, 0.398, 0.1596], ["C", "2i", 0.4266, 0.8809, 0.7432], ["C", "2i", 0.4358, 0.7951, 0.6491], ["C", "2i", 0.4514, 0.3886, 0.3466], ["C", "2i", 0.4691, 0.2149, 0.1637], ["H", "2i", 0.0413, 0.6209, 0.4917], ["H", "2i", 0.1194, 0.6362, 0.8495], ["H", "2i", 0.0971, 0.5877, 0.097], ["H", "2i", 0.1645, 0.1216, 0.6203], ["H", "2i", 0.2401, 0.4089, 1.0069], ["H", "2i", 0.2661, 0.6264, 0.2501], ["H", "2i", 0.3128, 0.5854, -0.0122], ["H", "2i", 0.3453, 0.8318, 0.4199], ["H", "2i", 0.343, 0.0232, 0.7427], ["H", "2i", 0.4455, 0.4557, 0.4187], ["H", "2i", 0.4743, 0.1455, 0.0932], ["O", "2i", 0.2976, 0.8644, 0.338], ["N", "2i", 0.3433, 0.8814, 0.5478], ["Br", "2i", 0.1344, 0.9971, 0.1013], ["Cl", "2i", 0.2462, 0.3854, 0.6846]], "relaxed_in": "r²SCAN+rVV10", "starting_structure": "a measured one from the Crystallography Open Database"}, "values": {"filled_shells": {"C 2p": {"electrons_per_atom": 2.8, "centre_eV": -5.1, "lower_mark_eV": -9.6, "upper_mark_eV": -1.1}, "H 1s": {"electrons_per_atom": 0.7, "centre_eV": -5.96, "lower_mark_eV": -10.2, "upper_mark_eV": -3.1}, "O 2p": {"electrons_per_atom": 4.6, "centre_eV": -5.04, "lower_mark_eV": -9.4, "upper_mark_eV": -1.3}, "N 2p": {"electrons_per_atom": 3.5, "centre_eV": -4.25, "lower_mark_eV": -9.1, "upper_mark_eV": -1.2}, "Br 4p": {"electrons_per_atom": 5.0, "centre_eV": -2.79, "lower_mark_eV": -5.9, "upper_mark_eV": -1.3}, "Cl 3p": {"electrons_per_atom": 5.1, "centre_eV": -3.61, "lower_mark_eV": -6.9, "upper_mark_eV": -2.0}}, "shares_within_0.3_eV_of_the_valence_band_top_percent": {"C 2p": 69, "O 2p": 12, "Cl 3p": 6, "N 2p": 6, "Br 4p": 4, "H 1s": 1, "the rest": 1}, "shares_within_0.3_eV_of_the_conduction_band_bottom_percent": {"C 2p": 75, "N 2p": 18, "O 2p": 2, "H 1s": 1, "the rest": 3}, "shares_of_the_highest_filled_state_percent": {"C 2p": 77, "N 2p": 10, "O 2p": 6, "H 1s": 3, "Cl 3p": 2, "Br 4p": 1, "the rest": 1}, "shares_of_the_lowest_empty_state_percent": {"C 2p": 74, "N 2p": 18, "O 2p": 2, "H 1s": 2, "the rest": 3}}, "ground_state": {"method": "r²SCAN+rVV10", "program": "our DFT code", "energy_above_hull_meV_per_atom": 256, "magnetic_order": "none"}, "notes_on_the_results": {"notes": ["What a shell has below the lowest energy that is counted, as in the 2s bands of N, O and F, is left out, so its count can be short. That limit may run through a band here, so the marks and centres of H 1s may depend on it.", "The remaining notes are on the crystal's structure and ground state.", "Its volume ends 7% smaller than in the measured structure from which it began. The calculation leaves out thermal and zero-point expansion."]}, "run_times": {"this_property": ["Our DFT code, r²SCAN+rVV10 single point with density of states (58 atoms, 48 k-points, 384-point k-mesh for the density of states): 1.9 min on 16 vCPUs (AMD EPYC)."]}}